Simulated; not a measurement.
{"series": "Core levels of H2S and the thiols, RSH, as free molecules", "what_changes": "the group R", "about": "These values are gathered from the members' own records, and the series may have further members that aren't given here. A pair of members is compared in the methods that have both. The methods disagree on it if two put it in opposite orders, each by more than any stated margin, and it's otherwise too close to tell if one is within that margin. Signs are counted likewise. A percentage is null where the mean size is within the margin. Agreement between methods doesn't show that they're right.", "quantities": [{"quantity": "S 2p3/2 binding energy from the vacuum level, in eV", "methods_and_checks": ["Plane-wave PAW DFT in VASP 6.6.1, as the difference of total energies with and without a core hole, corrected on a surface for the hole's periodic images. Each functional takes the same structure, which r²SCAN+rVV10 in our DFT code relaxed, mostly from a learned potential's proposal. Each element's binding energies are tied to one measured line, so the functionals' agreement on their size shows little, and it's their changes between members that test them. The runs have a frozen core, and on our test molecules r²SCAN's 2p shifts of Al, Si, P and S were on average 6 to 7% larger than all-electron PySCF's, by up to 0.6 eV, and some metals' were off by as large a share or more. A small shift whose initial- and final-state parts nearly cancel can be off by a larger one. A member with unlike atoms of an element gives the sort that its note names. Unless the quantity names an element, that atom can be of another element from one member to the next, as the one that binds comes first. Outside metals each face has its own zero, its vacuum level, so a change of binding energy between faces includes that of their potentials, and spectra wouldn't show it as it stands. Members can differ in their site and coverage, and their own records have the known errors."], "members": [{"member": "H2S", "note": "2p3/2 of S bonded to 2 H", "r²SCAN": 170.2, "HSE06": 170.2, "RPBE": 170.2, "PBEsol": 170.2}, {"member": "MeSH", "note": "2p3/2 of S bonded to H and C", "r²SCAN": 169.46, "HSE06": 169.47, "RPBE": 169.45, "PBEsol": 169.5}, {"member": "EtSH", "note": "2p3/2 of S bonded to H and C", "r²SCAN": 169.17, "HSE06": 169.19, "RPBE": 169.16, "PBEsol": 169.22}, {"member": "BuSH", "note": "2p3/2 of S bonded to H and C", "r²SCAN": 169.04, "HSE06": 169.07, "RPBE": 169.02, "PBEsol": 169.08}, {"member": "tBuSH", "note": "2p3/2 of S bonded to H and C", "r²SCAN": 168.75, "HSE06": 168.78, "RPBE": 168.74, "PBEsol": 168.8}, {"member": "PhSH", "note": "2p3/2 of S bonded to H and C", "r²SCAN": 169.41, "HSE06": 169.42, "RPBE": 169.35, "PBEsol": 169.44}], "agreement": {"margin": 0.1, "all methods": {"on_each_member's_sign": {"agree": 6, "disagree": 0}, "on_each_pair's_order": {"agree": 14, "disagree": 0, "too_close_to_tell": 1}}, "HSE06 against r²SCAN": {"on_each_member's_sign": {"agree": 6, "disagree": 0}, "on_each_pair's_order": {"agree": 14, "disagree": 0, "too_close_to_tell": 1}, "mean_difference": 0.0167, "mean_absolute_difference_as_percent_of_the_mean_size": 0.0, "mean_absolute_difference_in_changes_between_members_as_percent_of_their_mean_size": 2.5}, "RPBE against r²SCAN": {"on_each_member's_sign": {"agree": 6, "disagree": 0}, "on_each_pair's_order": {"agree": 14, "disagree": 0, "too_close_to_tell": 1}, "mean_difference": -0.0183, "mean_absolute_difference_as_percent_of_the_mean_size": 0.0, "mean_absolute_difference_in_changes_between_members_as_percent_of_their_mean_size": 3.8}, "PBEsol against r²SCAN": {"on_each_member's_sign": {"agree": 6, "disagree": 0}, "on_each_pair's_order": {"agree": 14, "disagree": 0, "too_close_to_tell": 1}, "mean_difference": 0.035, "mean_absolute_difference_as_percent_of_the_mean_size": 0.0, "mean_absolute_difference_in_changes_between_members_as_percent_of_their_mean_size": 3.5}}}, {"quantity": "C 1s binding energy from the vacuum level, in eV", "methods_and_checks": ["Plane-wave PAW DFT in VASP 6.6.1, as the difference of total energies with and without a core hole, corrected on a surface for the hole's periodic images. Each functional takes the same structure, which r²SCAN+rVV10 in our DFT code relaxed, mostly from a learned potential's proposal. Each element's binding energies are tied to one measured line, so the functionals' agreement on their size shows little, and it's their changes between members that test them. The runs have a frozen core, and on our test molecules r²SCAN's 2p shifts of Al, Si, P and S were on average 6 to 7% larger than all-electron PySCF's, by up to 0.6 eV, and some metals' were off by as large a share or more. A small shift whose initial- and final-state parts nearly cancel can be off by a larger one. A member with unlike atoms of an element gives the sort that its note names. Unless the quantity names an element, that atom can be of another element from one member to the next, as the one that binds comes first. Outside metals each face has its own zero, its vacuum level, so a change of binding energy between faces includes that of their potentials, and spectra wouldn't show it as it stands. Members can differ in their site and coverage, and their own records have the known errors."], "members": [{"member": "MeSH", "note": "1s of C bonded to 3 H and S", "r²SCAN": 291.6, "HSE06": 291.6, "RPBE": 291.54, "PBEsol": 291.61}, {"member": "EtSH", "note": "1s of C bonded to 3 H and C", "r²SCAN": 290.9, "HSE06": 290.91, "RPBE": 290.85, "PBEsol": 290.92}, {"member": "BuSH", "note": "1s of C bonded to 3 H and C", "r²SCAN": 290.64, "HSE06": 290.65, "RPBE": 290.6, "PBEsol": 290.67}, {"member": "tBuSH", "note": "1s of C bonded to 3 H and C", "r²SCAN": 290.59, "HSE06": 290.6, "RPBE": 290.55, "PBEsol": 290.61}, {"member": "PhSH", "note": "1s of C bonded to 2 C and S", "r²SCAN": 291.15, "HSE06": 291.21, "RPBE": 291.02, "PBEsol": 291.25}], "agreement": {"margin": 0.1, "all methods": {"on_each_member's_sign": {"agree": 5, "disagree": 0}, "on_each_pair's_order": {"agree": 9, "disagree": 0, "too_close_to_tell": 1}}, "HSE06 against r²SCAN": {"on_each_member's_sign": {"agree": 5, "disagree": 0}, "on_each_pair's_order": {"agree": 9, "disagree": 0, "too_close_to_tell": 1}, "mean_difference": 0.018, "mean_absolute_difference_as_percent_of_the_mean_size": 0.0, "mean_absolute_difference_in_changes_between_members_as_percent_of_their_mean_size": 4.7}, "RPBE against r²SCAN": {"on_each_member's_sign": {"agree": 5, "disagree": 0}, "on_each_pair's_order": {"agree": 9, "disagree": 0, "too_close_to_tell": 1}, "mean_difference": -0.064, "mean_absolute_difference_as_percent_of_the_mean_size": 0.0, "mean_absolute_difference_in_changes_between_members_as_percent_of_their_mean_size": 7.9}, "PBEsol against r²SCAN": {"on_each_member's_sign": {"agree": 5, "disagree": 0}, "on_each_pair's_order": {"agree": 9, "disagree": 0, "too_close_to_tell": 1}, "mean_difference": 0.036, "mean_absolute_difference_as_percent_of_the_mean_size": 0.0, "mean_absolute_difference_in_changes_between_members_as_percent_of_their_mean_size": 7.5}}}]}